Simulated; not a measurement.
{"formula": "MnGa2MoO8", "space_group": "Cmmm", "property": "magnetocrystalline anisotropy and orbital moments", "method": {"name": "r²SCAN with spin–orbit coupling, in the projected form, by second variation", "program": "dft", "known_error": "On insulators with first-row d³ or high-spin d⁵ ions in our tests, it missed the measured anisotropy by up to 0.35 meV per magnetic atom. On eight of those in the DFT code, second variation missed by up to 0.13 meV, which was half of that crystal's measured value, and gave the wrong sign for one with a tiny anisotropy. r²SCAN has no unique form for spins that can tilt. On 60 random magnets with small cells, in the DFT code but with older PAW data and coarser k-meshes, the spin–orbit part in its multicollinear form, which we trust less, differed from the projected form's by a median of 21%, and had the other sign for 6. In the projected form, second variation came within 10% of self-consistent runs for 56 of the 58 of those that had both."}, "notes": ["In the calculated order, spins are opposed in half of the Mn–Mn pairs at 4.58 Å and in all at 5.84 Å. The real crystal's pattern can be another.", "The anisotropy is for 0 K, and includes the dipolar energy. We haven't tested the orbital moments against measurements.", "An element's sites are numbered as they come in the structure.", "The remaining notes are on the crystal's structure and ground state.", "In our tests on oxides, the gap in r²SCAN with a U missed measured ones by 0.5 eV on average, and was about as often too wide as too narrow.", "r²SCAN+U can choose the wrong magnetic order, or give one to a crystal that really has none."], "values": {"anisotropy_constant_MJ_per_m3": 0.063, "anisotropy_energy_meV_per_magnetic_atom": 0.048, "easy_axis": "[0.28 1 0]", "hard_axis": "c", "direction_is_clear_of_the_known_error": false, "orbital_moments_μB": {"spins along [0.28 1 0]": {"Mn": -0.016}, "spins along [4 −1 0]": {"Mn": -0.018}}}, "structure": {"cell": {"a": 6.314, "b": 6.623, "c": 5.837}, "sites": [["Mn", "2a", 0, 0, 0], ["Ga", "4l", 0, 0.5, 0.2426], ["Mo", "2d", 0, 0, 0.5], ["O", "4g", 0.2971, 0, 0], ["O", "4h", 0.3037, 0, 0.5], ["O", "8n", 0, 0.1879, 0.2527]], "relaxed_in": "r²SCAN+U (U = 1.7 eV on Mn and 2.7 eV on Mo)", "starting_structure": "a calculated one from the Alexandria database"}, "ground_state": {"method": "r²SCAN+U", "program": "dft", "energy_above_hull_meV_per_atom": 58, "magnetic_order": "antiferromagnetic"}, "notes_on_the_results": {"notes": ["Spin–orbit coupling is added to the collinear state by second variation. In r²SCAN the spin moments within atomic spheres are Mn ±2.47, O1 ±0.05 μB. This calculation leaves out the U, so its moments and gap differ from the ground state's. Without spin–orbit coupling, and on a rough k-mesh, the gap is about 0.9 eV.", "The easiest direction comes out as [0.28 1 0]. Spins along [4 −1 0] cost 0.048 meV per magnetic atom more, and along c, the hardest, 0.133. The barrier between the first two is K = 0.063 MJ/m³. K is less than semilocal functionals usually miss by in an insulator, so which direction is easier isn't settled. The order has less symmetry than the crystal, and this is for the domain whose spins are reversed by the shortest step along [1 −1 0] and kept by that along [110].", "In meV per magnetic atom, the energy along [4 −1 0] less that along [0.28 1 0] is made of +0.0399 from spin–orbit coupling in second variation and +0.0079 from the dipolar fields between the atoms (without a sample's shape). Half the change in each element's spin–orbit energy is Mn +0.0418, Ga −0.0055, Mo −0.0001, O +0.0040. That splits what two elements cause together equally between them, and would add up to the first part if second order were exact.", "Orbital moments are means over a site's atoms, projected on orthogonalised (Löwdin) atomic orbitals, in second variation, and positive where parallel to the atom's spin.", "The dipolar part is summed over the spin density of the run without spin–orbit coupling. It leaves out each atom's field on itself, taking an atom to be all the points that lie nearest to it. With touching spheres as the atoms, it would be +0.0132 meV per magnetic atom, in place of +0.0079.", "In its projected form, r²SCAN sees the spin density only along the direction that is being tested, so a tilt of the spins away from that direction has no exchange field.", "The finest k-mesh has 648 points, with a smearing of 0.05 eV. The directions are compared by their free energies at that smearing. The PAW data and the cutoff, of 594 eV, are the defaults of the DFT code."]}, "run_times": {"this_property": ["r²SCAN single point, 2 runs (24 atoms, spin-polarised): 19 s (45 k-points) and 28 s (81 k-points) on 4 vCPUs (Intel Xeon).", "NumPy and SciPy, dipolar sum over the spin density: 13 s on 4 vCPUs (Intel Xeon).", "r²SCAN single point with force-theorem magnetic anisotropy, continued from the converged state (24 atoms, 81 k-points, 648-point k-mesh for the non-self-consistent bands, spin-polarised): 4.9 min on 4 vCPUs (Intel Xeon).", "Together these used 24 vCPU-minutes."]}}